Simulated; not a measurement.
{"formula": "C6H8Ag2N4O6S", "space_group": "P-1", "property": "surface energy and band edges", "of": {"face": "(1 1 -1)", "termination": "H (out of AgCHO), with HO (out of HO2) at 0.95 Å, half a plane of H at 1.16 Å, CNO at 1.73 Å, half a plane of H at 1.94 Å, O (out of HO2) at 2.03 Å, AgH at 2.35 Å, CH2N2SO at 2.70 Å, C at 2.93 Å, AgCO (out of AgCHO) at 3.14 Å and H at 3.33 Å beneath it as cut"}, "method": {"name": "r²SCAN+rVV10 on a slab, with HSE06 for the band edges that are marked so", "program": "dft", "known_error": "In our tests on ten faces, ionisation energies were on average 0.4 eV off in HSE06 and 0.8 in r²SCAN, and up to 1.1 and 1.7 too low (MgO), and seven faces' affinities 0.3 and 0.4 eV off on average, and up to 0.9 and 1.2; the surface energy is untested."}, "notes": ["Layers, chains or molecules can stay where the learned potential left them, with forces under the limit, so the outer atoms' moves are unsure.", "The cut isn't flat, but goes round some atoms.", "The slab is bare and stoichiometric. A learned potential (PET-OMat) chose its cut and starting positions, from which r²SCAN+rVV10 relaxed it, with its middle held. A reconstruction may have been missed.", "The remaining notes are on the crystal's structure and ground state.", "r²SCAN+rVV10 puts Cu's and Ag's filled d levels too high, so such a compound's gap is typically 0.6 to 1.1 eV too narrow, and can close."], "values": {"surface_energy_J_per_m2": 0.35, "ionisation_energy_eV": 5.64, "electron_affinity_eV": 4.2, "ionisation_energy_hse06_eV": 6.46, "electron_affinity_hse06_eV": 3.83, "gap_at_face_eV": 1.45, "tensile_surface_stress_averaged_over_directions_N_per_m": 0.2, "outer_atoms_move_out_from_slab_middle_A": {"H": -0.37}}, "structure": {"cell": {"a": 8.092, "b": 8.686, "c": 8.888, "alpha": 87.03, "beta": 74.15, "gamma": 66.77}, "sites": [["Ag", "2i", 0.0693, 0.205, 0.4467], ["Ag", "2i", 0.2628, 0.4594, 0.3817], ["C", "2i", 0.1247, 0.1968, 0.792], ["C", "2i", 0.1408, 0.1877, 0.0696], ["C", "2i", 0.1647, 0.2518, 0.9192], ["C", "2i", 0.2239, 0.3837, 0.8973], ["C", "2i", 0.2399, 0.4529, 0.7496], ["C", "2i", 0.2583, 0.4423, 0.026], ["O", "2i", 0.1174, 0.9404, 0.3293], ["O", "2i", 0.235, 0.8119, 0.9276], ["O", "2i", 0.2798, 0.7041, 0.4673], ["O", "2i", 0.3804, 0.699, 0.1833], ["O", "2i", 0.4315, 0.8855, 0.3454], ["O", "2i", 0.4783, 0.8416, 0.6512], ["N", "2i", 0.1375, 0.2697, 0.6588], ["N", "2i", 0.1682, 0.252, 0.1862], ["N", "2i", 0.1953, 0.3991, 0.6377], ["N", "2i", 0.2279, 0.3809, 0.1636], ["H", "2i", 0.0758, 0.0963, 0.8], ["H", "2i", 0.0954, 0.0853, 0.0952], ["H", "2i", 0.298, 0.7873, 0.0105], ["H", "2i", 0.2858, 0.5555, 0.7234], ["H", "2i", 0.306, 0.5436, 1.0168], ["H", "2i", 0.3248, 0.8207, 0.8319], ["H", "2i", 0.4473, 0.8532, 0.5511], ["H", "2i", 0.4764, 0.0704, 0.3426], ["S", "2i", 0.3021, 0.8086, 0.3293]], "relaxed_in": "r²SCAN+rVV10", "starting_structure": "a measured one from the Crystallography Open Database", "slab": {"atoms": 270, "thickness_A": 24.3, "surface_cell": {"a": 9.25, "b": 12.75, "gamma": 74.2}}}, "ground_state": {"method": "r²SCAN+rVV10", "program": "dft", "energy_above_hull_meV_per_atom": 294, "magnetic_order": "none"}, "notes_on_the_results": {"notes": ["The cut breaks 3.5 Ag–N (2.27 to 2.31 Å) bonds per nm², besides 1.8 Ag–Ag (3.13 Å) contacts and 3.5 H···O (1.78 to 1.79 Å) hydrogen bonds, for the two new faces together.", "Another cut of this face gives 0.35 J/m².", "The remaining notes are on the crystal's structure and ground state.", "Its volume ends 6% smaller than in the measured structure from which it began. The calculation leaves out thermal and zero-point expansion."]}, "run_times": {"this_property": ["The learned potential PET-OMat, first guess at the structure, which DFT may not use (54 atoms): 35 s on 4 vCPUs (AMD EPYC).", "The learned potential PET-OMat, screening and relaxations of candidate slabs, 6 runs: from 15 s (at most 128 atoms) to 20 min (at most 128 atoms, 8 faces) on 16 vCPUs, summing to 66 min.", "r²SCAN+rVV10 relaxation in a fixed cell, 8 runs (4 k-points, cell with vacuum): from 49 s (162 atoms, 7 steps) to 4.3 min (270 atoms, 9 steps) on 16 vCPUs, summing to 17 min.", "r²SCAN+rVV10 single point, 15 runs: from 11 s (54 atoms, 24 k-points) to 91 s (270 atoms, 4 k-points, cell with vacuum) on 16 vCPUs, summing to 10 min.", "r²SCAN+rVV10 single point with band energies, 6 runs: from 7 s (54 atoms, 18 k-points, bands at 1 k-point) to 2.8 min (162 atoms, 9 k-points, bands at 20 k-points, cell with vacuum) on 16 vCPUs, summing to 11 min.", "HSE06 single point with band energies (54 atoms, 3×3×3 k-mesh, bands at 7 k-points): 62 s on 32 vCPUs (Intel Xeon).", "HSE06 single point, 4 runs (cell with vacuum): from 82 s to 1.7 min (both of those: 162 atoms, 2 k-points) on 16 vCPUs (AMD EPYC), summing to 6.0 min.", "Together these used 30 vCPU-hours.", "These runs were for 4 cuts of its faces together."]}}